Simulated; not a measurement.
{"formula": "C7H5NdO7S", "space_group": "P-1", "property": "refractive index and optical absorption", "method": {"name": "r²SCAN+rVV10 by independent particles, moved to HSE06's gap, without excitons, local fields, phonons or spin–orbit coupling", "program": "our DFT code"}, "notes": ["Local fields, which are strong in a molecule or a molecular ion, would lower the index most along its bonds, and can halve the birefringence, though they hardly changed a carbonate's. The 4f electrons of Nd are held in the core, so every transition from or to them is missing, and the real crystal can absorb light below these onsets.", "Coordinates of k are in the reciprocal axes of the conventional cell.", "The remaining notes are on the crystal's structure and ground state.", "Nd is calculated as trivalent, with its 4f electrons held in the core, so their moment and levels are left out. Its PAW file is pslibrary's, regenerated with an added f projector that was set by agreement with VASP.", "The gap in r²SCAN+rVV10 is usually too narrow, but the 4f levels that are left out, above all Pr's and Tb's, can really lie inside a wide gap, and make the real one narrower still."], "structure": {"cell": {"a": 5.983, "b": 8.151, "c": 9.966, "alpha": 111.59, "beta": 95.44, "gamma": 93.06}, "sites": [["Nd", "2i", 0.2369, 0.3523, 0.0328], ["H", "2i", 0.33, 0.9323, 0.6093], ["H", "2i", 0.3387, 0.328, 0.4574], ["H", "2i", 0.3444, 0.8071, 0.3425], ["H", "2i", 0.3049, 0.7909, 0.9146], ["H", "2i", 0.4001, 0.9069, 0.073], ["C", "2i", 0.005, 0.1903, 0.4085], ["C", "2i", 0.0139, 0.6697, 0.2912], ["C", "2i", 0.1886, 0.8474, 0.5362], ["C", "2i", 0.1816, 0.3648, 0.6495], ["C", "2i", 0.188, 0.2986, 0.5002], ["C", "2i", 0.1973, 0.777, 0.3877], ["C", "2i", 0.3912, 0.455, 0.7441], ["O", "2i", 0.0202, 0.7677, 0.8399], ["O", "2i", 0.0267, 0.5998, 0.1487], ["O", "2i", 0.1401, 0.0558, 0.8416], ["O", "2i", 0.2625, 0.0542, 0.2092], ["O", "2i", 0.4375, 0.4205, 0.8596], ["O", "2i", 0.4373, 0.813, 0.986], ["O", "2i", 0.4725, 0.445, 0.2848], ["S", "2i", 0.0312, 0.0963, 0.2232]], "relaxed_in": "r²SCAN+rVV10", "starting_structure": "a measured one from the Crystallography Open Database"}, "values": {"refractive_index_at_long_wavelengths": 1.8, "electronic_permittivity": 3.23, "refractive_index_at_589_nm": 1.84, "refractive_index_at_589_nm_by_polarisation": {"at 23° from b": 1.62, "at 27° from a": 1.9, "nearly perpendicular to the ab plane": 1.98}, "birefringence_at_long_wavelengths": 0.313, "birefringence_at_589_nm": 0.359, "abbe_number": 24, "onset_of_direct_absorption_at_1_per_μm_eV": 4.41, "onset_above_band_gap_eV": 0.02, "onset_of_direct_absorption_at_10_per_μm_eV": 4.46, "direct_absorption_at_589_nm_per_μm": 0, "efficiency_of_an_ideal_solar_cell_0.5_μm_thick_by_direct_absorption_percent": 0.0}, "ground_state": {"method": "r²SCAN+rVV10", "program": "our DFT code", "energy_above_hull_meV_per_atom": 161, "magnetic_order_without_4f_moments": "none"}, "notes_on_the_results": {"notes": ["Every transition is moved up by 0.82 eV, which makes the least direct gap 4.41 eV, as in HSE06. That is also its band gap, to within 0.02 eV.", "The transition across r²SCAN+rVV10's least direct gap, at a point near k = (−0.38, 0.05, 0.53), is weak: its Kane energy 2|p|²/m is 0.25 eV, as a mean over polarisations. The first transition at that point whose mean Kane energy is 1 eV or more lies 0.62 eV higher. But absorption is strong just above that gap, so the transition across the least direct gap doesn't describe the edge.", "Some polarisation reaches 1 per μm at 4.41 eV, and at 5.24 eV all of them do, a spread of 0.84 eV. The first polarisation lies at 34° from a and the last at 21° from a, 15° apart.", "Up to 11 eV, the mean ε₂, smoothed, has peaks of 5.4 at 5.4 eV, 2.3 at 6.1 eV and 1.3 at 6.7 eV.", "The onsets share the error of HSE06's gap. In our tests on crystals other than halides to which it gave 4 to 6 eV, HSE06 missed 14 measured band gaps by 0.4 eV on average, nearly always too narrow, and 28 edges of absorption by as much, either way."], "on_the_method": {"known_error": "We have no test with 4f electrons held in the core, and in our tests on 54 other crystals with direct gaps over 1.2 eV, it missed the refractive index measured below the gap by 3% on average."}}, "run_times": {"this_property": ["Our DFT code, HSE06 single point with band energies (42 atoms, 18 k-points, bands at 8 k-points): 5.7 min on 16 vCPUs (AMD EPYC).", "Our DFT code, r²SCAN+rVV10 single point with independent-particle optics, 2 runs (42 atoms, 45 k-points): 32 s (1 k-point for the optics, 75 empty bands) and 5.5 min (116 empty bands) on 16 vCPUs (AMD EPYC).", "Together these used 3.1 vCPU-hours."]}}